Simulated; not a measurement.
{"formula": "RbCoF3", "space_group": "Pm-3m", "property": "refractive index and optical absorption", "method": {"name": "r²SCAN+U by independent particles, moved to HSE06's gap, without excitons, local fields, phonons or spin–orbit coupling", "program": "dft", "known_error": "We have no test on magnets, and in our tests on 54 other crystals with direct gaps over 1.2 eV, it missed the refractive index measured below the gap by 3% on average."}, "notes": ["Those differ slightly, which adds to the error of any difference between the runs, and can by itself fail a check.", "In a magnet one shift for all transitions is crude, and those within an ion's own shell, which colour many such crystals, are missing. Its magnetic order, with its orbitals, has less symmetry than the given structure, and so adds to any difference between polarisations. Domains, or warmth, would average that part out.", "The onsets share the error of HSE06's gap. In our tests on 44 magnetic insulators of 3d metals, HSE06 missed the measured gap, mostly an edge of absorption, by 0.7 eV on average, and was usually too wide.", "The remaining notes are on the crystal's structure and ground state.", "In our tests on five chlorides and bromides, the gap in r²SCAN with a U was up to 1.5 eV too narrow. We have tested no fluoride, whose gap may be several eV too narrow.", "r²SCAN+U can choose the wrong magnetic order, or give one to a crystal that really has none."], "values": {"refractive_index_at_long_wavelengths": 1.54, "electronic_permittivity": 2.37, "refractive_index_at_589_nm": 1.55, "abbe_number": 76, "onset_of_direct_absorption_at_1_per_μm_eV": 6.24, "onset_above_band_gap_eV": 1.13, "onset_of_direct_absorption_at_10_per_μm_eV": 7.3, "direct_absorption_at_589_nm_per_μm": 0, "efficiency_of_an_ideal_solar_cell_0.5_μm_thick_by_direct_absorption_percent": 0.0}, "measured": ["Measured: electronic permittivity 2.18 (infrared reflectivity fit).", "Measured: refractive index 1.504 (powder, at 589 nm, grain immersion).", "Measured: refractive index 1.511 (at 589 nm)."], "structure": {"cell": {"a": 4.123}, "sites": [["Rb", "1a", 0, 0, 0], ["Co", "1b", 0.5, 0.5, 0.5], ["F", "3c", 0, 0.5, 0.5]], "relaxed_in": "r²SCAN+U (U = 2.3 eV on Co)", "starting_structure": "a calculated one from the Materials Cloud three-dimensional crystals database, as copied in the data set Massive Atomic Diversity"}, "ground_state": {"method": "r²SCAN+U", "program": "dft", "energy_above_hull_meV_per_atom": 0, "magnetic_order": "antiferromagnetic"}, "notes_on_the_results": {"notes": ["Every transition is moved up by 1.22 eV, which makes the least direct gap 5.13 eV, as in HSE06. The band gap in HSE06 is 5.11 eV, and without phonons nothing is absorbed between the two.", "The transition across r²SCAN+U's least direct gap is forbidden or nearly so: its Kane energy 2|p|²/m is under 0.01 eV. No transition at that point up to 3.0 eV higher has a mean Kane energy of 1 eV.", "Direct absorption that is under 1 per μm, but can still matter in a thick piece, begins at the least direct gap of 5.13 eV.", "The polarisations' onsets lie close together: their spread, from where one reaches 1 per μm to where all do, is 0.02 eV.", "Up to 12 eV, the mean ε₂, smoothed, has 5 peaks, of which the lowest in energy and the most prominent are 0.15 at 6.4 eV, 2.4 at 7.5 eV, 1.6 at 10.5 eV and 1.2 at 11.7 eV."]}, "run_times": {"this_property": ["HSE06 single point with band energies, 2 runs (10 atoms, 50 k-points, bands at 3 k-points, spin-polarised): 1.9 to 2.9 min each on 16 vCPUs (AMD EPYC).", "PBEsol+U single point (10 atoms, 16 k-points, spin-polarised): 2 s on 4 vCPUs (AMD EPYC).", "PBEsol+U search for the lowest filling of the orbitals (10 atoms, 16 k-points, spin-polarised, light settings): 39 s on 4 vCPUs (AMD EPYC).", "PBEsol+U single point, 3 runs (10 atoms, 16 k-points, spin-polarised): 5 to 7 s each on 4 vCPUs, summing to 18 s.", "r²SCAN+U single point with independent-particle optics, 2 runs (10 atoms, 7×7×7 k-mesh, spin-polarised): 36 s (1 k-point for the optics, 28 empty bands) and 3.2 min (41 empty bands) on 4 vCPUs (AMD EPYC).", "Together these used 95 vCPU-minutes."]}}